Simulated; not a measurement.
{"formula": "RbNp2F8", "space_group": "C2/m", "property": "magnetic ground state among collinear orders", "method": {"name": "r²SCAN+U (U = 1 eV on Np)", "program": "dft", "known_error": "Our tests don't give its error for the magnetic order of a compound of Np or Pu, and it can choose the wrong order, or give one to a crystal that really has none."}, "notes": ["The moments are spins alone, and a site's is that within a sphere whose radius is about 0.4 of its atom's shortest bond.", "The values with spin–orbit coupling rest on a further run, with no atom moved and the spins started along c. All the others leave it out. A small change in an actinide's spin doesn't show that the coupling matters little.", "The moments on neptunium are the spins alone, without the orbital moment, which opposes the spin and is usually as large or larger. The real moments on neptunium, and their order, may be quite different, or they may vanish."], "caution": "Some of these results are doubtful; see the notes after them.", "structure": {"cell": {"a": 7.193, "b": 11.012, "c": 4.457, "beta": 99.35}, "sites": [["Rb", "2a", 0, 0, 0], ["Np", "4h", 0, 0.3236, 0.5], ["F", "4g", 0, 0.2632, 0], ["F", "4i", 0.3991, 0, 0.2338], ["F", "8j", 0.1908, 0.146, 0.5704]], "relaxed_in": "r²SCAN+U (U = 1 eV on Np)", "starting_structure": "a calculated one from the Alexandria database"}, "values": {"magnetic_order": "antiferromagnetic", "kind_of_order_is_decided_in_this_method": false, "net_moment_μB_per_formula_unit": 0.0, "site_moments_μB": {"Np": [3.07, -3.07]}, "with_spin_orbit": {"sizes_of_spin_moments_μB": {"Np": 2.93}}, "without_it_on_the_same_k_points": {"sizes_of_spin_moments_μB": {"Np": 3.07}}, "list_of_orders": [{"order": "parallel spins", "energy_meV_per_magnetic_atom": 0}, {"order": "spins opposed in none of the Np–Np pairs at 3.90 Å, half at 3.95 Å, none at 4.45 Å and none at 5.43 Å", "energy_meV_per_magnetic_atom": 0.1}, {"order": "spins opposed in all of the Np–Np pairs at 3.90 Å, none at 3.95 Å, none at 4.45 Å and none at 5.43 Å", "energy_meV_per_magnetic_atom": 0.2}, {"order": "spins opposed in all of the Np–Np pairs at 3.90 Å, half at 3.95 Å, none at 4.45 Å and none at 5.43 Å", "energy_meV_per_magnetic_atom": 0.7}, {"order": "the ground state's order (spins opposed in none of the Np–Np pairs at 3.90 Å, half at 3.95 Å, all at 4.45 Å and none at 5.43 Å)", "energy_meV_per_magnetic_atom": 1.2}]}, "ground_state": {"method": "r²SCAN+U", "program": "dft", "energy_above_hull_meV_per_atom": 10}, "notes_on_the_results": {"notes": ["By their coarse meshes of k-points, the list's energies can be several meV off.", "The magnetic order is undecided, since the lowest states are too close to rank with confidence. One of them has a net moment of 7.0 μB per formula unit, and the values are for another. Spins are parallel out to 3.88 Å, and opposed in half of the Np–Np pairs at 3.94 Å and in all at 4.46 Å. The spins form (1 1 −1) layers 1.3 to 2.5 Å apart, two up and two down. The pairs that F bridges at over 140° are Np–F–Np at 4.46 Å (147°), all opposed.", "This is the lowest state found from 16 collinear starts. The list's distances and energies, per Np, are from rougher runs with fewer k-points, on the structure relaxed from parallel spins. With the two compared states relaxed and with the full k-points, this state lies 2.9 meV per Np below parallel spins. The list leaves out further states, from +1.2 up.", "An order of the f orbitals strains the crystal by up to 0.9% and shifts atoms by up to 0.07 Å, which is averaged out in the structure that is given. Before that averaging, Np has 8 F at 2.30 to 2.39 Å.", "The electrons with a U may settle in several states, and this is the lowest that a search found in this cell. The orbitals with a U have less symmetry than the starting structure, and the atoms were free to follow. A run that starts from free atoms' orbitals, with high parallel spins, ends instead in another metallic state. That lies 6 meV per atom above the lowest state that a search of the orbitals finds, with both on a starting guess that a learned potential had relaxed and DFT hadn't."]}}